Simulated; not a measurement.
{"formula": "Au14ZnGa", "space_group": "Cmmm", "property": "optical response and colour of a metal", "method": {"name": "r²SCAN", "program": "dft", "known_error": "In our tests on 21 metals, its reflectance near 633 nm missed the measured one by 4 percentage points in the median, but by 19 to 28 in copper, TiN and AuAl₂, and in an earlier test by 38 in VN."}, "notes": ["The spectrum is that of independent particles, without local fields or spin–orbit coupling. The free electrons' damping isn't calculated, but taken as 0.1 eV. The transitions between bands are smeared by 0.1 eV, and their lifetimes, which would smooth peaks and dips, are left out.", "A reflectance is a flat surface's at normal incidence, and the colour is that of its mirror reflection in daylight. They and ε are means over polarisations. The film is free-standing and has that mean ε, and the sunlight is AM1.5G. The sphere is far smaller than the wavelength, and a value for a range is a mean over photon energy.", "r²SCAN puts the filled d bands of Au too high, so any transitions from them begin too low, in a true metal by some tenths of an eV.", "The lowest plasmon is taken as the first energy at which ε₁ rises through zero with an ε₂ under 2, or under 5 if that zero is sharp."], "structure": {"cell": {"a": 8.099, "b": 8.311, "c": 8.181}, "sites": [["Au", "2a", 0, 0, 0], ["Au", "2b", 0.5, 0, 0], ["Au", "4e", 0.25, 0.25, 0], ["Au", "4f", 0.25, 0.25, 0.5], ["Au", "8n", 0, 0.2527, 0.255], ["Au", "8o", 0.249, 0, 0.2595], ["Zn", "2c", 0.5, 0, 0.5], ["Ga", "2d", 0, 0, 0.5]], "relaxed_in": "r²SCAN", "starting_structure": "a calculated one from the Alexandria database"}, "values": {"unscreened_plasma_energy_of_free_electrons_eV": 7.1, "least_unscreened_plasma_energy_over_polarisations_eV": 6.98, "polarisation_of_plasmon_and_onset": "none, as they are those of the mean ε", "lowest_plasmon_eV": null, "interband_onset_eV": null, "reflectance_percent": {"450 nm": 47, "550 nm": 60, "633 nm": 82, "650 nm": 84}, "permittivity_at_633_nm": {"ε1": -12, "ε2": 4.9}, "interband_ε2": {"0.5 eV": 96, "0.75 eV": 35, "1 eV": 18, "1.25 eV": 9.7, "1.5 eV": 6.4, "2 eV": 4.3, "3 eV": 8.6, "5 eV": 4.7}, "plasmonic_quality_−ε1/ε2_at_633_nm": 2.4, "colour_CIELAB": {"L*": 83, "a*": 10, "b*": 16, "C*": 19}, "sunlight_absorbed_by_an_opaque_piece_percent": 22, "daylight_through_a_10_nm_film_percent": 49, "width_of_hyperbolic_range_eV": 0.0, "absorption_of_a_small_sphere_in_water_um2_per_um3": {"400 to 700 nm": 28, "700 to 1350 nm": 1.5}, "mean_interband_ε2_from_800_to_2500_nm": 26}, "ground_state": {"method": "r²SCAN", "program": "dft", "energy_above_hull_meV_per_atom": 26, "magnetic_order": "none"}, "notes_on_the_results": {"notes": ["The free electrons' plasma energy is 7.10 eV (7.0 along a, 7.3 along b and 7.0 along c). The mean ε₁ first rises through zero at 5.13 eV, but with an ε₂ of 4.6 that is too damped to count as a plasmon. With such a loss a zero counts only if its width is under a fifth of its energy, and this one's width is more than that energy. The mean ε has no plasmon up to 23 eV.", "Up to 8 eV, the mean ε₂ of the transitions between bands has a local peak of 8.8 at 2.9 eV. It is already over 1 at 0.3 eV, the lowest energy that is looked at, so no onset is given.", "At 633 nm, depending on the polarisation, it reflects 81% along a, 83% along b and 82% along c, a contrast of 3 points by the unrounded values.", "The absorption of a small sphere of it in water has no strong, clear peak between 0.5 and 5 eV, but rises to 76 μm² per μm³ by 5 eV. The sphere's plasmon needs ε₁ near −3.5 and a small ε₂.", "From 7.44 eV to 7.86 eV, ε₁ is negative for one polarisation and positive for another, and that is the widest of several such stretches. But to count as hyperbolic it has to be larger in size than ε₂ in both, and no such range is 0.05 eV wide. Within that stretch it comes nearest at 7.58 eV, where ε is −0.04 + 4.6i along a, −0.14 + 4.6i along b and 0.14 + 4.5i along c.", "The remaining notes are on the crystal's structure and ground state.", "The crystal's relaxation began in space group Amm2 with 16 atoms in the primitive cell, and ended within 0.03 Å of the higher symmetry of space group Cmmm."]}, "run_times": {"this_property": ["r²SCAN single point with independent-particle optics (16 atoms, 216 k-points, 230 bands, k·p interpolation between the k-points): 8.5 min on 4 vCPUs (Intel Xeon)."]}}